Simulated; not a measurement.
{"formula": "BaYAgSe3", "space_group": "Cmcm", "property": "point defect", "of": {"defect": "Sr on Ag's site"}, "method": {"name": "HSE06 supercell at one k-point, with the atoms held where r²SCAN+rVV10 left them after a search in PBEsol, and corrected for its size", "program": "VASP 6.6.1, with our DFT code for the band gap and the permittivities, and pydefect 0.10.1 for the correction", "known_error": "Twenty donors' levels were 0.13 eV from measured ones on average, but the eight deeper than 0.1 eV were 0.3 off and the worst 1.2."}, "notes": ["Charges from +1 to −1 were calculated, in a supercell of 48 atoms whose images lie 9.5 Å apart. There, at one mean-value k-point, away from Γ, VASP relaxed eight defect structures with PBEsol, and then, with r²SCAN+rVV10, the best at each charge that the defect held. A relaxation stops, often at its first step in the second functional, once it is predicted to gain under 4 meV more in the first or 8 meV in the second, and that gain is counted. One that runs out of steps may have up to 50 meV left. The size correction (after Kumagai and Oba) uses a static permittivity of 12.8 to 16.5 by axis.", "Only the nearest neighbours are listed, so longer bonds may be left out.", "A shallow level's depth isn't the hybrid's own, since the model takes its mass and permittivity from the study in r²SCAN.", "The remaining notes are on the crystal's structure and ground state.", "r²SCAN+rVV10 puts Cu's and Ag's filled d levels too high, so such a compound's gap is typically 0.6 to 1.1 eV too narrow, and can close."], "caution": "Some of these results are doubtful; see the notes after them.", "values": {"host_band_gap_eV": 2.07, "stable_charges": [1, 0], "transition_levels": [{"charges": "+1/0", "above_valence_band_eV": 2.03, "below_conduction_band_eV": 0.04, "kind": "shallow donor"}]}, "structure": {"cell": {"a": 4.253, "b": 14.098, "c": 10.678}, "sites": [["Ag", "4c", 0, 0.4682, 0.25], ["Ba", "4c", 0, 0.7503, 0.25], ["Y", "4a", 0, 0, 0], ["Se", "4c", 0, 0.0787, 0.25], ["Se", "8f", 0, 0.3629, 0.0494]], "relaxed_in": "r²SCAN+rVV10", "starting_structure": "a measured one from the Crystallography Open Database"}, "ground_state": {"method": "r²SCAN+rVV10", "program": "our DFT code", "energy_above_hull_meV_per_atom": 0, "magnetic_order": "none"}, "notes_on_the_results": {"notes": ["VASP then ran HSE06 on two of the defect's structures and on the perfect cell, with the atoms held. Those are the states that were stable in r²SCAN or might become so, and the hybrid hasn't tested any other charge. The valence-band top is the perfect cell's highest level, moved by r²SCAN's step from its k-point to the true top, and the gap of 2.1 eV is HSE06's by our DFT code.", "As the Fermi level rises through the gap, the defect's charge goes from +1 to 0. (+1/0) is shallow: no deeper state of its electron was found, and a hydrogen-like model with a calculated band mass of 0.67 free-electron masses binds it by roughly 0.04 eV. No negative state was found to be stable in the gap.", "Counting from the valence-band top, the study from r²SCAN+rVV10's energies, in the same gap, has (+1/0) shallow, about 0.04 eV from the conduction-band bottom by a hydrogen-like model.", "At a charge of +1, it has 4 Se at 2.74 to 2.82 Å, where Ag had 4 Se at 2.61 to 2.64 Å.", "In HSE06 some of the charge is in a band at a charge of 0, so that state is left out.", "At a charge of −1 the extra electrons spread widely from each of the search's usual starting structures that settled in PBEsol, whose conduction band lies too low. So four distorted starting structures were relaxed again at a k-point where that band lies 0.45 eV higher. None gave a settled structure with those electrons localised in the gap. A DX centre isn't ruled out.", "These further numbers aren't settled. A state at a charge of 0 isn't counted, since some of the charge is in a band. If it is counted, then by HSE06's own states, at +1 and 0, (+1/0) lies 0.09 eV inside the conduction band. The energy of so spread an electron depends on the cell. At its one k-point, the perfect crystal's lowest empty level lies 0.34 eV above the conduction-band bottom, and the electron gains up to 0.10 eV by exchange with itself."]}, "run_times": {"this_property": ["Our DFT code, r²SCAN single point, 2 runs (12 atoms): 15 s (48 k-points) and 25 s (144 k-points) on 4 vCPUs (AMD EPYC).", "Our DFT code, r²SCAN single point with band energies (12 atoms, 48 k-points, bands at 52 k-points): 10 s on 16 vCPUs (AMD EPYC).", "Our DFT code, r²SCAN single point with band energies, 2 runs (12 atoms): 11 s (48 k-points, bands at 8 k-points) and 13 s (81 k-points, bands at 4 k-points) on 4 vCPUs (AMD EPYC).", "Our DFT code, HSE06 single point (12 atoms, 48 k-points): 1.8 min on 16 vCPUs (AMD EPYC).", "Our DFT code, r²SCAN DFPT Γ-point phonons, permittivity and Born charges with their ground state (12 atoms, 81 k-points, further k-points of its own for the field's response): 76 s on 16 vCPUs (AMD EPYC).", "pydefect, finite-size charge corrections, 8 runs: 2 to 3 s each on 4 vCPUs, summing to 17 s.", "Its runs, timed or not, include those on the perfect crystal, and the semilocal search for the defect's structures."]}}